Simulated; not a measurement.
{"formula": "Ba6RhPdIn", "space_group": "P312", "property": "plasma frequency and Fermi velocity", "method": {"name": "r²SCAN", "program": "The DFT code and BoltzTraP2 26.3.1", "known_error": "In our tests on 28 metals, its plasma frequencies missed the measured ones by 13% in the median and were mostly too high, most of all in the magnets Fe and FeSn, at 1.7 and 2.6 times the measured."}, "notes": ["BoltzTraP2 interpolated the bands from 70 irreducible k-points. The sums over the Fermi surface are at 300 K, without spin–orbit coupling. The plasma frequency is Drude's, unscreened. All electrons are taken to have one mean free path λ, which isn't calculated. Correlations that make electrons heavier are left out."], "values": {"plasma_frequency_eV": 1.41, "rms_fermi_velocity_1e5_m_per_s": 2.81, "resistivity_times_mean_free_path_1e-16_ohm_m2": 72.9, "lowest_plasma_frequency_eV": 1.36, "highest_plasma_frequency_eV": 1.5, "resistivity_times_mean_free_path_along_best_axis_1e-16_ohm_m2": 66.0, "resistivity_times_mean_free_path_along_worst_axis_1e-16_ohm_m2": 77.0}, "structure": {"cell": {"a": 8.063, "c": 7.736}, "sites": [["Ba", "6l", 0.0212, 0.3231, 0.7729], ["Rh", "1a", 0, 0, 0], ["Pd", "1c", "1/3", "2/3", 0], ["In", "1f", "2/3", "1/3", 0.5]], "relaxed_in": "r²SCAN", "starting_structure": "a calculated one from the Alexandria database"}, "ground_state": {"method": "r²SCAN", "program": "dft", "energy_above_hull_meV_per_atom": 58, "magnetic_order": "none"}, "notes_on_the_results": {"notes": ["The plasma frequency is 1.36 eV in the ab plane and 1.50 along c, with a root mean square of 1.41. On their own k-mesh, these sums have 0.47 states per eV and atom at the Fermi level.", "The resistivity times λ is 77.0 × 10⁻¹⁶ Ω m² in the ab plane and 66.0 along c, with a harmonic mean of 72.9."]}, "run_times": {"this_property": ["r²SCAN single point with band energies (9 atoms, 5×5×5 k-mesh, bands at 34 k-points): 31 s on 4 vCPUs (AMD EPYC).", "r²SCAN single point with band energies, 2 runs (9 atoms, 5×5×5 k-mesh): 18 s (bands at 70 k-points) and 47 s (bands at 320 k-points) on 16 vCPUs.", "BoltzTraP2, band interpolation and Boltzmann transport, 2 runs (9 atoms, 6 bands): 2 s (70 irreducible k-points) and 3 s (34 irreducible k-points) on 4 vCPUs (Intel Xeon).", "Together these used 20 vCPU-minutes."]}}